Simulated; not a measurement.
{"formula": "Cs2Cd3Te4", "space_group": "Ibam", "property": "the band gap in the modified Becke–Johnson potential, a semilocal stand-in for a hybrid", "method": {"name": "the mBJ potential, starting from the crystal as relaxed in r²SCAN+rVV10", "program": "VASP 6.6.1", "run_in": "mBJ", "in_general": "Tran and Blaha's potential (2009) is made for gaps. It is self-consistent on the ground state's structure and magnetic order, without spin–orbit coupling. In our tests against measured gaps, it erred by 0.2 eV without bias for 29 common s–p semiconductors, where r²SCAN was 0.55 too low. mBJ averaged 0.7 too low for wide-gap insulators, 0.4 for empty d shells and 1.3 for copper(I). Open d shells can be far off. VASP gives the potential and its levels, and our own scripts find the band edges.", "caveats": ["The authors of mBJ fitted its two parameters to the measured band gaps of 23 solids, and this crystal may have been among them."]}, "values": {"band_gap_in_mBJ_in_eV": 2.61, "excess_of_the_least_direct_gap_over_the_band_gap_in_mBJ_in_eV": 0.02}, "structure": {"cell": {"a": 6.716, "b": 13.124, "c": 15.493}, "sites": [["Cs", "8j", 0.2309, 0.3779, 0], ["Cd", "4a", 0, 0, 0.25], ["Cd", "8g", 0, 0.2719, 0.25], ["Te", "16k", 0.2267, 0.8699, 0.3595]], "relaxed_in": "r²SCAN+rVV10", "starting_structure": "a measured one from the Crystallography Open Database"}, "notes_on_the_results": {"notes": ["Band gap in mBJ, by VASP, on the structure that r²SCAN+rVV10 gave: 2.61 eV, indirect, from Γ to the zone-boundary point k = (0, 0, 1). The least direct gap is 2.63 eV, at Γ. Here k is in the reciprocal axes of the conventional cell.", "The potential's strength c, which follows from the cell's mean of |∇ρ|/ρ, is 1.24. Becke and Johnson's own potential has c = 1.", "Band gap in r²SCAN+rVV10 itself, by our DFT code in the ground state: 2.17 eV, direct, at Γ."]}, "run_times": {"this_calculation": ["VASP, mBJ ground state and band-edge search (18 atoms, 24 k-points): 11 min on 16 vCPUs (AMD EPYC)."]}}